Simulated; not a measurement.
{"formula": "RbInAs2O7", "space_group": "P-1", "property": "relaxed structure and formation energy", "method": {"name": "r²SCAN", "program": "dft", "known_error": "On oxides and halides in our tests, it missed measured formation enthalpies by 0.07 eV per atom and volumes by 1% on average. Its competing phases and elements may have used any of our builds. Put on one zero, their energies agreed within 0.13 meV per atom in nine of ten, but about one magnetic run in fifty ended in another state."}, "notes": ["A learned potential took the relaxation's first steps, and DFT finished it. No distortion of lower symmetry was looked for, except any that an order of spins or orbitals brings, so the crystal may be unstable against one.", "The hull is built from a list of measured and predicted phases of these elements, in the same method. Most of those were relaxed by a learned potential and then loosely by DFT, which in a few left the potential's cell as it was.", "A label such as Rb1 counts that element's sites, in the structure's order.", "The formation energy is relative to bcc Rb, tetragonal In, black As (not its usual form) and O₂ molecules.", "Our list of phases has no other structure of this formula, so none was compared.", "The gap in r²SCAN is typically 20 to 30% too narrow, by our tests."], "values": {"formation_energy_eV_per_atom": -1.667, "energy_above_hull_meV_per_atom": 0, "cohesive_energy_eV_per_atom": 4.28, "band_gap_eV": 3.62, "gap_is_direct": false, "least_direct_gap_eV": 3.63, "density_g_per_cm3": 4.42, "volume_Å3_per_atom": 15.8, "magnetic_order": "none", "dimensions_of_bonding": 3, "is_polar": false, "nearest_neighbours_Å": {"As–O": 1.66, "In–O": 2.11, "Rb–O": 2.81}, "neighbours": {"Rb1": "11 O at 2.87 to 3.44 Å", "Rb2": "10 O at 2.81 to 3.56 Å [3 more O at 4.16 to 4.28 Å]", "In1 and In2": "6 O at 2.11 to 2.18 Å [InO₆ octahedron, angles 81 to 106°]", "As1, As2, As3 and As4": "4 O at 1.66 to 1.77 Å [AsO₄ tetrahedron, angles 102 to 118°]", "O1": "1 As at 1.67 Å, 1 In at 2.18 Å (As–O–In 129°) and 2 Rb at 2.87 and 2.99 Å", "O2, O3, O4 and O12": "1 As at 1.66 to 1.68 Å, 1 In at 2.14 to 2.18 Å (As–O–In 126 to 136°) and 2 Rb (1 at 2.81 to 2.95 and 1 at 3.23 to 3.49 Å)", "O5, O8, O13 and O14": "1 As at 1.66 to 1.68 Å, 1 In at 2.14 to 2.18 Å (As–O–In 122 to 148°) and 1 Rb at 2.87 to 3.16 Å", "O6": "1 As at 1.66 Å, 1 In at 2.11 Å (As–O–In 133°) and 1 Rb at 3.45 Å", "O7 and O9": "1 As at 1.66 to 1.68 Å, 1 In at 2.12 to 2.15 Å (As–O–In 130 to 138°) and 2 Rb at 3.13 to 3.48 Å", "O10": "2 As at 1.76 and 1.77 Å (119° apart)", "O11": "2 As at 1.76 and 1.77 Å (120° apart) and 1 Rb at 3.44 Å"}, "shortest_distances_of_other_pairs_Å": {"Rb–As": 3.59, "Rb–In": 3.9}, "lowest_mixture_of_other_formulas": [{"formula": "InAsO4", "space_group": "Pbcn", "share_of_atoms": 0.545, "formation_energy_eV_per_atom": -1.599, "structure_is_from": "our own calculations"}, {"formula": "RbAsO3", "space_group": "P2_1/c", "share_of_atoms": 0.455, "formation_energy_eV_per_atom": -1.665, "structure_is_from": "Alexandria"}], "energy_above_that_mixture_meV_per_atom": -38}, "measured": ["Measured: density 4.47 g/cm³ (triclinic, single crystal, calculated from unit cell, X-ray)."], "structure": {"cell": {"a": 7.874, "b": 8.701, "c": 10.54, "alpha": 88.76, "beta": 89.9, "gamma": 74.3}, "sites": [["Rb", "2i", 0.1613, 0.4586, 0.1805], ["Rb", "2i", 0.1906, 0.943, 0.3143], ["In", "2i", 0.2346, 0.2318, 0.6015], ["In", "2i", 0.2372, 0.7386, 0.9055], ["As", "2i", 0.127, 0.6687, 0.6016], ["As", "2i", 0.1556, 0.1489, 0.9263], ["As", "2i", 0.4305, 0.3267, 0.8592], ["As", "2i", 0.448, 0.7982, 0.6319], ["O", "2i", 0.0064, 0.2835, 0.0081], ["O", "2i", 0.0081, 0.7788, 0.4836], ["O", "2i", 0.0772, 0.7744, 0.7347], ["O", "2i", 0.1062, 0.1755, 0.7718], ["O", "2i", 0.107, 0.4846, 0.617], ["O", "2i", 0.1896, 0.9653, 0.9871], ["O", "2i", 0.2672, 0.4927, 0.8726], ["O", "2i", 0.3327, 0.9751, 0.574], ["O", "2i", 0.3424, 0.2591, 0.4178], ["O", "2i", 0.3485, 0.6584, 0.5647], ["O", "2i", 0.3608, 0.1878, 0.9556], ["O", "2i", 0.3752, 0.6635, 0.0849], ["O", "2i", 0.4529, 0.7683, 0.7898], ["O", "2i", 0.4547, 0.2533, 0.7121]], "relaxed_in": "r²SCAN", "before_relaxation": {"source": "a calculated one from the Materials Project", "space_group": "P-1", "cell": {"a": 7.999, "b": 8.864, "c": 10.696, "alpha": 88.84, "beta": 89.94, "gamma": 74.27}, "sites": [["Rb", "2i", 0.1606, 0.4611, 0.1829], ["Rb", "2i", 0.1904, 0.9443, 0.3126], ["In", "2i", 0.2353, 0.2324, 0.6021], ["In", "2i", 0.2379, 0.7389, 0.9042], ["As", "2i", 0.129, 0.6688, 0.5998], ["As", "2i", 0.1553, 0.15, 0.9265], ["As", "2i", 0.4316, 0.3266, 0.8593], ["As", "2i", 0.4488, 0.7991, 0.6324], ["O", "2i", 0.0071, 0.2834, 0.0112], ["O", "2i", 0.0089, 0.7788, 0.4812], ["O", "2i", 0.0782, 0.7754, 0.7333], ["O", "2i", 0.1024, 0.1807, 0.7718], ["O", "2i", 0.1085, 0.4848, 0.6159], ["O", "2i", 0.1899, 0.9652, 0.9858], ["O", "2i", 0.2682, 0.4932, 0.8729], ["O", "2i", 0.3323, 0.9763, 0.5756], ["O", "2i", 0.3401, 0.2573, 0.4169], ["O", "2i", 0.351, 0.6593, 0.5617], ["O", "2i", 0.362, 0.1877, 0.9567], ["O", "2i", 0.3716, 0.6658, 0.0858], ["O", "2i", 0.4565, 0.7653, 0.7908], ["O", "2i", 0.4565, 0.2524, 0.7115]]}}, "notes_on_the_results": {"notes": ["Through its 6 O, each In shares corners with 6 As. Through its 4 O, each As shares corners with 3 In and 1 As (As–O–As 119 to 120°). That count leaves out Rb.", "The relaxed crystal is itself among the listed phases, one from the Materials Project, and the Materials Project or the COD lists a sample in its space group.", "No moments survive from a start with parallel spins.", "The band gap is indirect, from a point near k = (0.37, 0.38, 0.25) to Γ. The least direct gap lies at Γ. Here k is in the reciprocal axes of the conventional cell."]}, "run_times": {"relaxation_and_ground_state": ["The learned potential PET-MAD, first guess at the structure, which DFT may not use (44 atoms): 24 s on 4 vCPUs (AMD EPYC).", "r²SCAN single point, 2 runs (44 atoms): 20 s (18 k-points, spin-polarised) and 24 s (60 k-points) on 16 vCPUs (AMD EPYC).", "r²SCAN relaxation (44 atoms, 18 k-points, 6 steps): 22 s on 16 vCPUs (AMD EPYC).", "r²SCAN single point with band energies, 2 runs (44 atoms, 18 k-points): 18 s (bands at 22 k-points) and 34 s (bands at 65 k-points) on 16 vCPUs (AMD EPYC).", "Together these used 33 vCPU-minutes."]}}